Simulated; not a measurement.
{"formula": "KNaGa2Br8", "space_group": "R-3", "property": "spin–orbit splittings at the band edges", "method": {"name": "r²SCAN with spin–orbit coupling", "program": "dft", "known_error": "In our tests on 11 semiconductors with no atom heavier than tellurium, r²SCAN's split-off energies were typically 5% under the measured ones (in Carrier and Wei, arXiv:cond-mat/0403409), while its gaps are usually too narrow, and its spin splittings have had only one test against measurement (Sakano et al., arXiv:1205.3005)."}, "notes": ["The bands, and so the gap, were made self-consistent with spin–orbit coupling, with no atom moved.", "The crystal has an inversion, which with time reversal keeps every level twofold, so no band's spins are split.", "The remaining notes are on the crystal's structure and ground state.", "The gap of a halide in r²SCAN+rVV10 is typically 25 to 35% too narrow, by our tests."], "structure": {"cell": {"a": 6.733, "c": 28.533}, "sites": [["K", "3a", 0, 0, 0], ["Na", "3b", 0, 0, 0.5], ["Ga", "6c", 0, 0, 0.2527], ["Br", "6c", 0, 0, 0.3342], ["Br", "18f", 0.0103, 0.3615, 0.5605]], "relaxed_in": "r²SCAN+rVV10", "starting_structure": "a calculated one from the Alexandria database"}, "values": {"r²SCAN_gap_without_the_coupling_eV": 4.09, "r²SCAN_gap_with_the_coupling_eV": 3.95, "valence_top_at": "Γ", "conduction_bottom_at": "Γ", "valence_spin_splitting_meV": 0, "valence_spin_splitting_coefficient_α_eV_Å": 0, "conduction_spin_splitting_meV": 0, "conduction_spin_splitting_coefficient_α_eV_Å": 0}, "ground_state": {"method": "r²SCAN+rVV10", "program": "dft", "energy_above_hull_meV_per_atom": 7, "magnetic_order": "none"}, "notes_on_the_results": {"notes": ["Without the coupling, neither edge is a threefold level that lies clear of the other bands, so no split-off energy is given."]}, "run_times": {"this_property": ["r²SCAN single point, 2 runs (12 atoms): 17 s (32 k-points) and 28 s (108 k-points) on 4 vCPUs (Intel Xeon).", "r²SCAN single point with band energies (12 atoms, 32 k-points, bands at 50 k-points): 6 s on 16 vCPUs (Intel Xeon).", "r²SCAN single point with band energies (12 atoms, 32 k-points, bands at 33 k-points): 25 s on 4 vCPUs (Intel Xeon).", "r²SCAN+SOC single point with band energies (12 atoms, 32 k-points, with a search for the band edges over many further k-points): 14 s on 16 vCPUs (Intel Xeon).", "Together these used 10 vCPU-minutes."]}}